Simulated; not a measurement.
{"formula": "Y4AlTe3", "space_group": "Cmmm", "property": "electric field gradients and quadrupole couplings", "method": {"name": "r²SCAN+rVV10", "program": "dft", "known_error": "In our tests on 74 crystals, 83 quadrupole couplings of various elements lay typically 10% from the measured ones, and within 25% four times in five, though small ones can be far off."}, "notes": ["The gradients are for atoms at rest. Vzz is the tensor's principal value of largest size. A coupling is the size of eQVzz/h, for the isotope's tabulated quadrupole moment Q (Stone, IAEA, INDC(NDS)-0833, 2021). A site's number counts its element's sites in the structure's order.", "Spin–orbit coupling is left out, which can move the gradients at and beside Te. In our tests it moved some heavy elements' by next to nothing, and Bi's in Bi₂Se₃ by over half."], "caution": "Some of these results are doubtful; see the notes after them.", "structure": {"cell": {"a": 8.807, "b": 12.289, "c": 4.262}, "sites": [["Y", "4g", 0.2657, 0, 0], ["Y", "4j", 0, 0.2628, 0.5], ["Al", "2c", 0.5, 0, 0.5], ["Te", "2d", 0, 0, 0.5], ["Te", "4e", 0.25, 0.25, 0]], "relaxed_in": "r²SCAN+rVV10", "starting_structure": "a calculated one from the Alexandria database"}, "values": {"sites": {"Y1": {"Vzz_1e21_V_per_m2": 3.05, "asymmetry": 0.04}, "Y2": {"Vzz_1e21_V_per_m2": -3.18, "asymmetry": 0.16}, "Al": {"Vzz_1e21_V_per_m2": 1.21, "asymmetry": 0.21, "Vzz_axis": "along c", "isotope": "27Al", "quadrupole_coupling_size_MHz": 4.29, "highest_NQR_line_MHz": 1.28}, "Te1": {"Vzz_1e21_V_per_m2": 4.63, "asymmetry": 0.25}, "Te2": {"Vzz_1e21_V_per_m2": -2.84, "asymmetry": 0.93}}}, "ground_state": {"method": "r²SCAN+rVV10", "program": "dft", "energy_above_hull_meV_per_atom": 39, "magnetic_order": "none"}, "notes_on_the_results": {"notes": ["By Löwdin's projections, Al's p orbital along the axis of Vzz holds 0.85 electrons, and the two across it 0.95 each on average. These counts move charge from anions to cations, so they compare only between sites with like neighbours, and to about 0.03 electron. In our tests an imbalance of under 0.2 electron followed the gradient poorly.", "At Y1, Y2, Te1 and Te2, a coarser mesh of k-points may change the gradient by up to a quarter, or by 0.04 × 10²¹ V/m² where it is small.", "Where the asymmetry is near 1, Vzz's sign and axis say little."]}, "run_times": {"this_property": ["r²SCAN+rVV10 single point with electric field gradients, 2 runs (8 atoms): 15 s (864 k-points) and 19 s (1,920 k-points) on 16 vCPUs (AMD EPYC).", "r²SCAN+rVV10 single point (8 atoms, 384 k-points): 11 s on 16 vCPUs (AMD EPYC).", "Together these used 12 vCPU-minutes."]}}